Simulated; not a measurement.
{"formula": "Y7Au2Se2", "space_group": "Imm2", "property": "orbital make-up of the electronic states", "method": {"name": "r²SCAN, with Löwdin's projections of the states", "program": "our DFT code", "known_error": "In our tests on 61 crystals, our DFT code and VASP agreed within 0.05 eV on a centre and 1 point on a share nine times in ten, but another choice of orbitals often changes a share by 10 to 60% of itself, and typically moves a centre by 0.1 eV, or by 0.3 for an early metal's d and 0.7 for a metal's p."}, "notes": ["Our DFT code projects the states on free atoms' orbitals, made orthogonal by Löwdin's method, and our own script averages over energy, so counts and shares are approximate.", "A shell's centre is the mean energy of the middle 80% of its filled states, over all its element's atoms, and its marks are the means around their 10% and 90% points. Its count includes its share of the bonds, so a formally empty shell has one too.", "Energies are from the Fermi level, and states are counted down to −12 eV, or −17 for Y 4d and Se 4p. A shell may have gaps between its marks, so its centre is a mean and needn't be a level. Weight in a distant band can pull a mark far out, and the centre too.", "Densities of states are of both spins, and are converged to about 5%, except beside narrow peaks and in dips. Those at the Fermi level are averaged over about 0.1 eV, so beside a steep edge they take in its tail.", "The rest of the states lies in shells that aren't named, such as most elements' outer s, or in no orbital, as between the atoms. Most metals' empty p shells aren't projected on, so their neighbours' counts and shares take in part of that weight.", "The d shell of Y is wide enough to take in part of the neighbours' states, so its weight in the filled states and at the Fermi level can be too high.", "These states are calculated without spin–orbit coupling, which would split Au 5d and Se 4p."], "caution": "The crystal's structure or ground state is in some doubt; see the notes after the results.", "structure": {"cell": {"a": 3.969, "b": 15.224, "c": 9.593}, "sites": [["Y", "2a", 0, 0, 0], ["Y", "4d", 0, 0.1172, 0.4054], ["Y", "4d", 0, 0.3165, 0.6122], ["Y", "4d", 0, 0.367, 0.2481], ["Au", "4d", 0, 0.2393, 0.9092], ["Se", "2a", 0, 0, 0.6563], ["Se", "2b", 0, 0.5, 0.7522]], "relaxed_in": "r²SCAN", "starting_structure": "a calculated one, made by putting other elements into a structure from the Materials Project or the Crystallography Open Database and relaxing it with the learned potential PET-OMat"}, "values": {"filled_shells": {"Y 4d": {"electrons_per_atom": 2.1, "centre_eV": -1.99, "lower_mark_eV": -5.6, "upper_mark_eV": -0.3}, "Au 5d": {"electrons_per_atom": 9.5, "centre_eV": -5.27, "lower_mark_eV": -5.6, "upper_mark_eV": -4.9}, "Se 4p": {"electrons_per_atom": 4.7, "centre_eV": -4.8, "lower_mark_eV": -5.7, "upper_mark_eV": -3.5}}, "states_at_the_fermi_level_per_eV_per_atom": 0.56, "mean_states_per_eV_per_atom_in_ranges_from_the_fermi_level": {"−1.5 to 0 eV": 0.7, "−0.3 to 0 eV": 0.6, "0 to 0.3 eV": 0.72, "0 to 1.5 eV": 0.88}, "shares_at_the_fermi_level_percent": {"Y 4d": 84, "Au 5d": 2, "Se 4p": 1, "the rest": 13}, "states_at_the_fermi_level_per_eV_per_atom_of_its_element": {"Y 4d": 0.74, "Au 5d": 0.075, "Se 4p": 0.037}}, "ground_state": {"method": "r²SCAN", "program": "our DFT code", "energy_above_hull_meV_per_atom": 37, "magnetic_order": "ferromagnetic", "kind_of_order_is_decided_in_this_method": false}, "notes_on_the_results": {"notes": ["Within 1.5 eV of the Fermi level the density of states, per eV and atom and averaged over about 0.1 eV, is highest (1.07) at +1.10 eV. Within 1.5 eV of the Fermi level it is lowest (0.55) at −1.10 eV.", "The remaining notes are on the crystal's structure and ground state.", "The magnetic order is undecided, since the lowest states are too close to rank with confidence. DFT often gives a metal weak moments that the real one lacks, so this one's may not be real."]}, "run_times": {"this_property": ["Our DFT code, r²SCAN single point with density of states (11 atoms, 10×10×10 k-mesh, 18×18×18 k-mesh for the density of states, spin-polarised): 11 min on 16 vCPUs (AMD EPYC)."]}}